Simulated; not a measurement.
{"formula": "V5Cr5Ge6", "space_group": "Cm", "property": "Bader charges", "method": {"name": "r²SCAN, with Bader's analysis of the density", "program": "our DFT code", "known_error": "In our tests on over 100 crystals, our DFT code's and VASP's mean charges of an element differed by 0.01 e in the median, and by about 0.3 e at most, in perchlorates, where our DFT code's match a calculation with all the electrons."}, "notes": ["Sites are numbered by element in the order of the structure's list, and are given only where an element's atoms differ by 0.05 e or more.", "A Bader charge is not an oxidation state: in a salt it's usually smaller, and in an alloy it also counts how the atoms share the space.", "Our own script averages the atoms' charges, and gives any maximum of the density on a bond between two like atoms of a non-metal or metalloid to those atoms.", "Electrons between the atoms, as in an electride, count as an atom's unless the density has a maximum there.", "The remaining notes are on the crystal's structure and ground state.", "r²SCAN puts the magnetic metals Cr, Fe and Co too low in energy beside many of their compounds, so one that has been made can seem unstable, most of all where that element is among its competing phases.", "r²SCAN can give a metal moments that are too large, or that the real one lacks, and can choose the wrong order."], "structure": {"cell": {"a": 13.693, "b": 4.845, "c": 9.66, "beta": 134.83}, "sites": [["V", "2a", 0, 0, 0], ["V", "2a", 0.1572, 0, 0.7012], ["V", "2a", 0.5009, 0, 0.5488], ["V", "4b", 0.0801, 0.2507, 0.3499], ["Cr", "2a", 0.3147, 0, 0.1695], ["Cr", "2a", 0.3515, 0, 0.7048], ["Cr", "2a", 0.658, 0, 0.1578], ["Cr", "2a", 0.8112, 0, 0.9986], ["Cr", "2a", 0.8508, 0, 0.5391], ["Ge", "2a", 0.243, 0, 0.3531], ["Ge", "2a", 0.4181, 0, 0.0266], ["Ge", "2a", 0.7392, 0, 0.6716], ["Ge", "2a", 0.919, 0, 0.3501], ["Ge", "4b", 0.0821, 0.25, 0.8545]], "relaxed_in": "r²SCAN", "starting_structure": "a calculated one from the Alexandria database"}, "values": {"mean_charges_e": {"V": 0.76, "Cr": 0.57, "Ge": -1.11}, "charges_of_unlike_sites_e": {"V1": 0.83, "V2": 0.82, "V3": 0.82, "V4": 0.67, "Ge1": -1.18, "Ge2": -1.19, "Ge3": -1.22, "Ge4": -1.19, "Ge5": -0.94}, "mean_basin_volumes_Å3": {"V": 11.3, "Cr": 12.0, "Ge": 18.4}}, "ground_state": {"method": "r²SCAN", "program": "our DFT code", "energy_above_hull_meV_per_atom": 6, "magnetic_order": "ferrimagnetic"}, "run_times": {"this_property": ["Our DFT code, r²SCAN single point with Bader charges (16 atoms, 375 k-points, spin-polarised): 4.0 min on 16 vCPUs (Intel Xeon)."]}}